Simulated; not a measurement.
{"formula": "Zr3Ir2Pd", "space_group": "Cmmm", "property": "plasma frequency and Fermi velocity", "method": {"name": "r²SCAN", "program": "The DFT code and BoltzTraP2 26.3.1", "known_error": "In our tests on 28 metals, its plasma frequencies missed the measured ones by 13% in the median and were mostly too high, most of all in the magnets Fe and FeSn, at 1.7 and 2.6 times the measured."}, "notes": ["BoltzTraP2 interpolated the bands from 808 irreducible k-points. The sums over the Fermi surface are at 300 K, without spin–orbit coupling. The plasma frequency is Drude's, unscreened. All electrons are taken to have one mean free path λ, which isn't calculated. Correlations that make electrons heavier are left out."], "values": {"plasma_frequency_eV": 4.79, "rms_fermi_velocity_1e5_m_per_s": 4.51, "resistivity_times_mean_free_path_1e-16_ohm_m2": 10.6, "lowest_plasma_frequency_eV": 4.0, "highest_plasma_frequency_eV": 5.33, "resistivity_times_mean_free_path_along_best_axis_1e-16_ohm_m2": 8.25, "resistivity_times_mean_free_path_along_worst_axis_1e-16_ohm_m2": 14.9}, "structure": {"cell": {"a": 4.839, "b": 14.412, "c": 3.1}, "sites": [["Zr", "2a", 0, 0, 0], ["Zr", "4i", 0, 0.332, 0], ["Ir", "4j", 0, 0.168, 0.5], ["Pd", "2c", 0.5, 0, 0.5]], "relaxed_in": "r²SCAN", "starting_structure": "a calculated one from the Alexandria database"}, "ground_state": {"method": "r²SCAN", "program": "dft", "energy_above_hull_meV_per_atom": 94, "magnetic_order": "none"}, "notes_on_the_results": {"notes": ["The plasma frequency is 5.33 eV along a, 4.92 along c and 4.00 along b, with a root mean square of 4.79. On their own k-mesh, these sums have 0.77 states per eV and atom at the Fermi level.", "The resistivity times λ is 8.25 × 10⁻¹⁶ Ω m² along a, 10.5 along c and 14.9 along b, with a harmonic mean of 10.6."]}, "run_times": {"this_property": ["r²SCAN single point with band energies (6 atoms, 384 k-points, bands at 126 k-points): 26 s on 4 vCPUs (Intel Xeon).", "r²SCAN single point with band energies, 4 runs (6 atoms, 384 k-points): from 7 s (bands at 336 k-points) to 14 s (bands at 808 k-points) on 16 vCPUs (Intel Xeon), summing to 44 s.", "BoltzTraP2, band interpolation and Boltzmann transport, 3 runs (6 atoms, 9 bands): from 6 s (126 irreducible k-points) to 10 s (808 irreducible k-points) on 4 vCPUs (AMD EPYC), summing to 23 s.", "Together these used 15 vCPU-minutes."]}}